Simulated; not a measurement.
{"formula": "MgCdS2", "space_group": "P-4m2", "property": "electric field gradients and quadrupole couplings", "method": {"name": "r²SCAN", "program": "dft", "known_error": "In our tests on 74 crystals, 83 quadrupole couplings of various elements lay typically 10% from the measured ones, and within 25% four times in five, though small ones can be far off."}, "notes": ["The gradients are for atoms at rest. Vzz is the tensor's principal value of largest size. A coupling is the size of eQVzz/h, for the isotope's tabulated quadrupole moment Q (Stone, IAEA, INDC(NDS)-0833, 2021). A site's number counts its element's sites in the structure's order.", "The remaining notes are on the crystal's structure and ground state.", "The gap in r²SCAN is typically 20 to 30% too narrow, by our tests."], "structure": {"cell": {"a": 4.084, "c": 11.513}, "sites": [["Mg", "2g", 0, 0.5, 0.1194], ["Cd", "2g", 0, 0.5, 0.6309], ["S", "1a", 0, 0, 0], ["S", "1d", 0, 0, 0.5], ["S", "2f", 0.5, 0.5, 0.2376]], "relaxed_in": "r²SCAN", "starting_structure": "a calculated one from the Alexandria database"}, "values": {"sites": {"Mg": {"Vzz_1e21_V_per_m2": 0.29, "asymmetry": 0.1, "Vzz_axis": "along c", "isotope": "25Mg", "quadrupole_coupling_size_MHz": 1.4, "highest_NQR_line_MHz": 0.42}, "Cd": {"Vzz_1e21_V_per_m2": -1.48, "asymmetry": 0.14}, "S1": {"Vzz_1e21_V_per_m2": -0.6, "asymmetry": 0.0, "isotope": "33S", "quadrupole_coupling_size_MHz": 1.0, "highest_NQR_line_MHz": 0.501}, "S2": {"Vzz_1e21_V_per_m2": 0.84, "asymmetry": 0.0, "isotope": "33S", "quadrupole_coupling_size_MHz": 1.41, "highest_NQR_line_MHz": 0.703}, "S3": {"Vzz_1e21_V_per_m2": -3.07, "asymmetry": 0.8, "isotope": "33S", "quadrupole_coupling_size_MHz": 5.16, "highest_NQR_line_MHz": 2.84}}}, "ground_state": {"method": "r²SCAN", "program": "dft", "energy_above_hull_meV_per_atom": 19, "magnetic_order": "none"}, "run_times": {"this_property": ["r²SCAN single point with electric field gradients (8 atoms, 196 k-points): 9 s on 4 vCPUs (AMD EPYC)."]}}